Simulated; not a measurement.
{"formula": "Ti6InSb2", "space_group": "P-62m", "property": "Mössbauer parameters", "of": {"nucleus": "121Sb"}, "method": {"name": "r²SCAN", "program": "dft", "known_error": "In our tests its isomer shifts missed 16 measured ones by 0.5 mm/s on average, and its quadrupole couplings missed 83 measured ones of various elements, three of them Sb's, by 10% in the median."}, "notes": ["The parameters are for atoms at rest. Velocities are for the γ ray of 37.13 keV. The coupling is eQVzz, for the ground level's tabulated quadrupole moment Q of −543 mb (Stone, IAEA, INDC(NDS)-0833, 2021).", "The isomer shift is against InSb, from the density at the nucleus by a straight line that is fitted to the measured shifts of 16 sites. In our tests that line put InSb itself at +0.47 mm/s, and not at zero. How well it ranks similar crystals hasn't been tested.", "Spin–orbit coupling is left out, which can move the gradients at and beside In and Sb. In our tests it moved some heavy elements' by next to nothing, and Bi's in Bi₂Se₃ by over half."], "structure": {"cell": {"a": 7.267, "c": 3.73}, "sites": [["Ti", "3f", 0.408, 0, 0], ["Ti", "3g", 0.7407, 0, 0.5], ["In", "1a", 0, 0, 0], ["Sb", "2d", "1/3", "2/3", 0.5]], "relaxed_in": "r²SCAN", "starting_structure": "a calculated one from the Open Quantum Materials Database"}, "values": {"sites": {"Sb": {"isomer_shift_mm_per_s": 2.2, "quadrupole_coupling_mm_per_s": -3.53, "Vzz_1e21_V_per_m2": 8.04, "asymmetry": 0, "Vzz_axis": "along c"}}}, "ground_state": {"method": "r²SCAN", "program": "dft", "energy_above_hull_meV_per_atom": 95, "magnetic_order": "none"}, "notes_on_the_results": {"notes": ["By Löwdin's projections, Sb's valence shell holds 1.52 s and 3.90 p electrons, of which the p orbital along the axis of Vzz holds 1.26 electrons, and the two across it 1.32 each on average. These counts move charge from anions to cations, so they compare only between sites with like neighbours, and to about 0.03 electron. In our tests an imbalance of under 0.2 electron followed the gradient poorly. In a few test crystals an s electron was worth about −19 mm/s of shift, and a p electron +1."]}, "run_times": {"this_property": ["r²SCAN single point with electric field gradients (9 atoms, 3,168 k-points): 41 s on 16 vCPUs (Intel Xeon).", "r²SCAN single point with electric field gradients (9 atoms, 1,377 k-points): 66 s on 4 vCPUs (Intel Xeon).", "r²SCAN single point (9 atoms, 637 k-points): 49 s on 4 vCPUs (Intel Xeon).", "Together these used 19 vCPU-minutes."]}}